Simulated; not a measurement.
{"formula": "Fr3EuF6", "space_group": "R-3m", "property": "electric field gradients and quadrupole couplings", "method": {"name": "r²SCAN", "program": "dft", "known_error": "In our tests on 74 crystals, none a known magnet or with a U, 83 quadrupole couplings lay typically 10% from the measured ones, but small ones can be far off, and in four salts with nearly degenerate d orbitals Fe's Mössbauer splittings were mostly 1.6 to 3 times too large."}, "notes": ["The gradients are for atoms at rest. Vzz is the tensor's principal value of largest size. A site's number counts its element's sites in the structure's order.", "Spin–orbit coupling is left out, which can move the gradients at and beside Eu. In our tests it moved some heavy elements' by next to nothing, and Bi's in Bi₂Se₃ by over half.", "We haven't compared a gradient at Fr1 and Fr2 with measurement, so the known error doesn't cover it.", "The gradients are those of the magnetic state, whose order, uneven filling of the orbitals or slight distortion can give a site a gradient or an asymmetry that the structure's symmetry forbids. Where it makes a site's atoms differ, the largest is given.", "The remaining notes are on the crystal's structure and ground state.", "Nearly all the compounds of Fr from which the hull is built are copies of like elements' compounds, so a missing competing phase is likelier than usual.", "r²SCAN puts Eu's filled 4f levels too high, which narrows the gap of a compound of divalent Eu or closes it, and its volume can be 5% too small. It also binds trivalent Eu too weakly, by about 0.6 eV for each Eu atom beyond its usual error, in our test against measurement.", "Beside the open 4f shell of trivalent Ce, Eu or Yb, the gap in r²SCAN usually opens at the 4f levels, and was 4 to 8 times too narrow in our tests on five oxides.", "With spin–orbit coupling a gap in r²SCAN is usually too narrow, so it needn't be nearer the real one than the gap without.", "r²SCAN can choose the wrong magnetic order, or give one to a crystal that really has none."], "caution": "The crystal's structure or ground state is in some doubt; see the notes after the results.", "values": {"sites": {"Fr1": {"Vzz_1e21_V_per_m2": -35.4, "asymmetry": 0.0}, "Fr2": {"Vzz_1e21_V_per_m2": 7.29, "asymmetry": 0.0}, "Eu": {"Vzz_1e21_V_per_m2": null}, "F": {"Vzz_1e21_V_per_m2": 0.6, "asymmetry": 0.56, "Vzz_axis": "at 22° to its shortest bond (to Eu)"}}}, "structure": {"cell": {"a": 6.838, "c": 20.18}, "sites": [["Fr", "3a", 0, 0, 0], ["Fr", "6c", 0, 0, 0.2207], ["Eu", "3b", 0, 0, 0.5], ["F", "18h", 0.1588, 0.8412, 0.5594]], "relaxed_in": "r²SCAN", "starting_structure": "a guess, made by putting other elements into another crystal's structure, with its cell estimated from like compounds, by learned potentials and a fit to DFT's volumes"}, "ground_state": {"method": "r²SCAN", "program": "dft", "energy_above_hull_meV_per_atom": 0, "magnetic_order": "ferromagnetic", "kind_of_order_is_decided_in_this_method": false}, "notes_on_the_results": {"notes": ["In 10²¹ V/m², Vzz comes out as +7.72 (asymmetry 0.00) at Eu. That isn't given as a value, since the f shell isn't half full, and this calculation can't be relied on for which of its orbitals are filled.", "By Löwdin's projections, F's p orbital along the axis of Vzz holds 1.89 electrons, and the two across it 1.91 each on average. These counts move charge from anions to cations, so they compare only between sites with like neighbours, and to about 0.03 electron. In our tests an imbalance of under 0.2 electron followed the gradient poorly.", "The remaining notes are on the crystal's structure and ground state.", "The crystal's relaxation began in space group Fm-3m with 10 atoms in the primitive cell, and didn't keep that symmetry.", "Its Eu has a moment of about 6 μB, which marks it as trivalent, or nearly so. The real trivalent ion has no moment in its ground state, since its orbital moment, which is left out here, cancels its spin. r²SCAN also puts its one empty majority-spin 4f level at or just above the Fermi level, which closes any real gap or makes it far too narrow.", "The magnetic order is undecided, since the lowest states are too close to rank with confidence."]}, "run_times": {"this_property": ["r²SCAN single point with electric field gradients (10 atoms, 200 k-points, spin-polarised): 80 s on 4 vCPUs (Intel Xeon).", "r²SCAN single point (10 atoms, 200 k-points, spin-polarised): 84 s on 4 vCPUs (Intel Xeon).", "Together these used 11 vCPU-minutes."]}}